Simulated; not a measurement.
{"reaction": "[Ni(NH₃)(H₂O)₅]³⁺ + e⁻ ⇌ [Ni(NH₃)(H₂O)₅]²⁺", "what": "Reduction of Ni(III) with 1 × ammonia, at a net charge of +3, to Ni(II), with no proton", "ligand": {"name": "ammonia", "as_a_neutral_molecule": "NH₃", "SMILES_without_its_movable_protons,_and_with_its_donors_numbered": "[NH3:1]"}, "about": "An equilibrium in water at 25 °C and infinite dilution, of the sort that decides what wet etches, cleans and polishes dissolve and keep in solution. A complex here has one central atom, and is given in its lowest form found, with whatever number of bound waters that has. Ions and ligands are crossed to fill series, so many of these species would really precipitate, polymerise or react further, or form too slowly to be seen, and none of that is considered.", "series": ["Reduction of M(III) with 1 × ammonia, at a net charge of +3, to M(II), with no proton", "Reduction of Ni(III) with 1 × L, at a net charge of +3, to Ni(II), with no proton", "Reduction of Ni(III) with n × ammonia, at a net charge of +3, to Ni(II), with no proton", "Reduction of Ni(III) with 1 × ammonia, at a net charge of q, to Ni(II), with no proton"], "method": {"solvent": "There are two models of the water, both inside a continuum. The fuller one gives each solute 12 explicit outer waters, beyond any that are bound to its centre. The other has no outer waters. The continuum has no hydrogen bonds, and hydrates small or highly charged ions too weakly, so without outer waters a reaction that neutralises charge is often too favourable by many powers of ten.", "structures": "The learned potential OrbMol-v2, with a cheap continuum and corrections from DFT, searched the number of bound waters, the donors, the protons' places, the shape and the conformation. The lowest forms were then relaxed in B3LYP-D4 by PySCF, in C-PCM water with SMD's radii, with def2-SVP on H to F, def2-TZVP on heavier atoms (less the main groups' f functions), and diffuse functions on N, chalcogens and halogens. They were ranked by their free energy in ωB97M-V, the main method, less 8 kJ/mol for each bound water, which is our estimate of its gain from outer waters. The lowest was given outer waters, as were any close second and any likely form with one or two more bound waters, which may last only among outer ones. The lowest of those was then taken, by that method and the potential's vibrations, or by DFT's own where those were in doubt. It's used in every method. The model with no outer waters uses the form from which that cluster was begun, which needn't be its own lowest. Except under its clusters, a species is described below as it is with no outer waters.", "outer_waters": "The learned potential searched about 250 arrangements of the outer waters on that form, and B3LYP-D4 relaxed the whole of the likeliest cluster in which the solute keeps its protons and ligands. Its vibrations are from one-sided differences of DFT's forces, less the potential's estimate of their anharmonic error. A solute X has the chemical potential of X(H₂O)₁₂, less that of (H₂O)₁₂ at a twelfth of the liquid's concentration. One minimum so stands for the liquid's many arrangements. Bound waters may come off as it relaxes, which leaves more than 12 outer ones, and those further ones are subtracted at water's own chemical potential. The solute's conformation isn't searched again among the waters, so it may keep an inner hydrogen bond that they would really open. A free ligand, or an ion with only water's ligands, usually has the mean of two or three independent searches. Any CCSD(T) value with outer waters is ωB97M-V's, plus what CCSD(T) changes in the reaction without them, in which each proton is for this counted as H₃O⁺ less H₂O. There is none if a species has another form among the waters.", "free_energies": "All methods share the terms for nuclear motion: a rigid rotor with B3LYP-D4's unscaled harmonic vibrations, from differences of its forces, with Grimme's free-rotor entropy for modes under about 100 cm⁻¹. Small imaginary wavenumbers, which waters' nearly free turns often give, count as real. The terms include the spin's multiplicity and the symmetry number, which for a complex and its clusters is that of its donors on the nearest ideal polyhedron, halved if it's chiral and its ligand isn't. A linear complex has the whole molecule's, if that is larger. Other forms, conformers and orbital degeneracy aren't counted. Solutes are at 1 mol/L, and water is the pure liquid.", "energies": "Final energies are single points by PySCF, in the def2-TZVPD basis with density fitting, in SMD's continuum of water at 25 °C, with SMD18's radii for Br and I and at least 2 Å for each metal. Elements past Kr have def2's scalar-relativistic core potentials, and there is no other relativity, no spin–orbit coupling and no counterpoise correction. The second continuum is C-PCM, with 1.2 times the van der Waals radii (1.32 Å for H, and at least 2.4 Å for metals) and no surface tensions. The values in a vacuum are on the same structures. There most ions with two or more negative charges don't bind their last electrons, which only the basis holds in. Open shells are unrestricted. Several fillings of the centre's open shell were tried where its levels lie close. ", "water": "With outer waters, a water molecule's chemical potential is the step from (H₂O)₁₂ to (H₂O)₁₃, by the means of about 16 searches of each. Without them, it's that of one molecule in the continuum, at 55.34 mol/L.", "protons": "With outer waters, the proton's chemical potential is calculated, as the step from (H₂O)₁₂ to H⁺(H₂O)₁₂. Without them it isn't calculated: its hydration free energy is −1112.5 kJ/mol, which Tissandier and colleagues derived from measurements (as given by Kelly, Cramer and Truhlar, J. Phys. Chem. B 111, 408).", "electrons": "The electron is at the standard hydrogen electrode, with H₂ gas at 1 bar calculated in the same method.", "properties": "Charges, spins and Wiberg's bond orders are of ωB97M-V's orbitals in SMD, in intrinsic atomic orbitals that are built on the free atoms' Hartree–Fock orbitals. The frontier levels are that calculation's too, where the lowest empty one is often a diffuse state, and the dipole is about the centre of mass.", "tests": "Of 464 species that were searched again with twice the starts, 13 came out over 14 kJ/mol lower with outer waters, which is 2.5 powers of ten in a constant, and 13 as much higher. The largest fall was 25 kJ/mol. Of 925 searches of outer waters on ions that had several, 1 ended over 25 kJ/mol above their middle one, or the lower of two. Such a stray is left out, but wouldn't be noticed in a complex with a ligand, which nearly always has only one. In 189 reactions with no outer waters, ωB97M-V/def2-QZVPPD was 2.9 kJ/mol from the main method on average (4.2% of their free energies' mean size). In 189 reactions with no outer waters, ωB97M-V by Psi4 was 0.9 kJ/mol from the main method on average (1.3% of their free energies' mean size).", "runs": "The runs below include those on rival forms, whose warnings needn't apply to the forms that are used."}, "results": [{"model": "with 12 outer waters", "equation": "[Ni(NH₃)(H₂O)₅]³⁺ + e⁻ ⇌ [Ni(NH₃)(H₂O)₅]²⁺", "known_error": "Against 76 potentials that were measured, or follow from measured constants, ωB97M-V's values with 12 outer waters were 0.20 V off on average (34% of their mean size), with a mean error of +0.12. The other methods' average misses were: PBE0-D3(BJ) 0.19, r²SCAN-D4 0.31, CCSD(T) 0.08 (on 12). Between like-charged cases that differ only in the ion or the ligand, the 104 changes were off by 35% of their measured mean size, and 96% of the 83 of 0.2 V or more had the right sign. Within one oxidation state, the 46 changes were off by 14% of their measured mean size, and 100% of the 35 of 0.2 V or more had the right sign. The check of ωB97M-V, whose marks were 0.3 V, 50% and 85%, was passed. For the 11 with this case's charges, the mean error was +0.10, with a standard deviation of 0.11. For the 5 with this ligand, the mean error was +0.09, with a standard deviation of 0.03. Too few have this ion to give an error for those.", "scatter": "Independent searches of one solute's outer waters scatter by about 6 kJ/mol, which here is a standard deviation of about 0.08 in the value.", "standard potential against the hydrogen electrode, in V": {"ωB97M-V": 2.57, "PBE0-D3(BJ)": 2.56, "r²SCAN-D4": 1.83}, "agreement": "The 3 methods agree in sign, and span 0.74, or 29% of ωB97M-V's value. They share the structures and the model of the water, whose errors aren't in that spread."}, {"model": "with no outer waters", "equation": "[Ni(NH₃)(H₂O)₅]³⁺ + e⁻ ⇌ [Ni(NH₃)(H₂O)₅]²⁺", "known_error": "Against 76 potentials that were measured, or follow from measured constants, ωB97M-V's values with no outer waters were 0.47 V off on average (83% of their mean size), with a mean error of +0.43. The other methods' average misses were: PBE0-D3(BJ) 0.36, r²SCAN-D4 0.27, LC-ωPBE-D3(BJ) 0.44, CCSD(T) 0.29 (on 12). Between like-charged cases that differ only in the ion or the ligand, the 104 changes were off by 29% of their measured mean size, and 99% of the 83 of 0.2 V or more had the right sign. Within one oxidation state, the 46 changes were off by 18% of their measured mean size, and 100% of the 35 of 0.2 V or more had the right sign. The check of ωB97M-V, whose marks were 0.3 V, 50% and 85%, was missed. For the 11 with this case's charges, the mean error was +0.71, with a standard deviation of 0.29. For the 5 with this ligand, the mean error was +0.44, with a standard deviation of 0.12. Too few have this ion to give an error for those.", "standard potential against the hydrogen electrode, in V": {"ωB97M-V": 3.41, "PBE0-D3(BJ)": 3.17, "r²SCAN-D4": 2.53, "LC-ωPBE-D3(BJ)": 3.15}, "agreement": "The 4 methods agree in sign, and span 0.88, or 26% of ωB97M-V's value. They share the structures and the model of the water, whose errors aren't in that spread.", "in_another_continuum": {"ωB97M-V in C-PCM": 4.06}}], "free_energy's_parts_kJ_per_mol, with H₂ as the reductant": {"ωB97M-V energy in a vacuum": -288.7, "ωB97M-V SMD solvation": 1119.1, "the protons' cited hydration": -1112.5, "B3LYP-D4 nuclear motion, with spin and symmetry": -47.0, "total with no outer waters": -329.1, "ωB97M-V change to the model with outer waters": 81.5, "total with 12 outer waters": -247.6}, "species": [{"species": "[Ni(NH₃)(H₂O)₅]³⁺", "spin": "doublet", "spins_tried": ["doublet", "quartet"], "ωB97M-V_⟨S²⟩": 0.775, "coordination_number": 6, "shape": "octahedral", "opposite_each_other": ["H₂O and H₂O", "H₂O and H₂O", "H₂O and NH₃"], "bonds_to_the_centre": [{"donor": "NH₃", "B3LYP-D4_lengths_Å": [1.881], "ωB97M-V_bond_orders": [0.59]}, {"donor": "H₂O", "B3LYP-D4_lengths_Å": [1.916, 2.022, 2.028, 2.029, 2.033], "ωB97M-V_bond_orders": [0.3, 0.25, 0.25, 0.25, 0.25]}], "ωB97M-V_charges_e": {"Ni": 1.57, "NH₃": 0.49, "H₂O, on average": 0.19}, "ωB97M-V_spin_on_the_centre": 0.94, "most_positive_proton": {"on": "O", "ωB97M-V_charge_e": 0.462, "B3LYP-D4_bond_length_Å": 0.977}, "ωB97M-V_levels_eV": {"highest filled": -12.216, "lowest empty": -3.718}, "ωB97M-V_dipole_D": 4.34, "ωB97M-V_SMD_solvation_energy_kJ_per_mol": -2013.5, "B3LYP-D4_zero_point_energy_kJ_per_mol": 443.8, "symmetry_number": 4, "searched": {"relaxations by the learned potential": 264, "constitutions ranked by DFT": 7, "forms that DFT began to relax": 13}, "other_forms": [{"form": "[Ni(NH₃)(H₂O)₅]³⁺", "spin": "doublet", "shape": "octahedral", "donors": {"NH₃": 1, "H₂O": 5}, "free_energy_above_it_with_no_outer_waters_kJ_per_mol": {"ωB97M-V": 4.6, "PBE0-D3(BJ)": 4.0, "r²SCAN-D4": 3.6, "LC-ωPBE-D3(BJ)": 4.4}}, {"form": "[Ni(NH₃)(H₂O)₅]³⁺", "spin": "quartet", "shape": "octahedral", "donors": {"NH₃": 1, "H₂O": 5}, "free_energy_above_it_with_no_outer_waters_kJ_per_mol": {"ωB97M-V": 65.6, "PBE0-D3(BJ)": 54.6, "r²SCAN-D4": 70.2, "LC-ωPBE-D3(BJ)": 73.8}}], "B3LYP-D4_harmonic_wavenumbers_cm⁻¹": "56 94 111 117 121 149 154 170 176 190 218 228 233 240 254 277 384 388 423 550 586 599 616 637 674 757 768 789 800 810 826 865 876 1295 1540 1550 1579 1581 1593 1599 1607 3400 3526 3530 3668 3689 3693 3695 3705 3738 3764 3767 3770 3771", "B3LYP-D4_atoms_Å": "Ni 0.000 0.000 0.000; N 1.575 0.513 0.891; H 1.586 1.535 1.002; H 2.384 0.210 0.335; H 1.597 0.068 1.817; O -1.032 1.155 1.299; O -0.177 -1.562 1.282; O 0.268 1.576 -1.255; O -1.599 -0.462 -0.950; O 1.124 -1.126 -1.259; H -1.605 0.639 1.896; H -1.618 1.786 0.842; H -1.053 -1.985 1.219; H 0.470 -2.274 1.123; H 0.193 2.448 -0.824; H -0.419 1.569 -1.947; H -1.578 -1.367 -1.318; H -2.400 -0.412 -0.392; H 0.839 -2.058 -1.290; H 1.084 -0.803 -2.179", "its_clusters_with_outer_waters": [{"hydrogen_bonds_given_to_the_outer_waters": 12, "hydrogen_bonds_taken_from_them": 1, "ωB97M-V_charge_on_them_e": 0.93, "B3LYP-D4_bonds_to_the_centre_Å": {"NH₃": [1.904], "H₂O": [1.915, 1.937, 1.943, 2.082, 2.127]}, "ωB97M-V_chemical_potential_less_that_with_no_outer_waters_kJ_per_mol": -84.1}], "the_first_cluster's_B3LYP-D4_atoms_Å": "Ni 0.000 0.000 0.000; N 1.593 0.449 0.940; H 1.622 1.473 1.062; H 2.399 0.142 0.386; H 1.609 -0.009 1.863; O -1.034 1.085 1.445; O -0.144 -1.681 0.964; O 0.284 1.619 -1.024; O -1.571 -0.441 -1.003; O 1.131 -1.024 -1.481; H -1.297 0.573 2.251; H -1.845 1.554 1.123; H -1.100 -1.886 1.195; H 0.321 -1.633 1.849; H 0.440 2.415 -0.435; H -0.464 1.796 -1.671; H -1.481 -1.370 -1.359; H -2.456 -0.395 -0.500; H 0.675 -1.878 -1.632; H 1.018 -0.539 -2.344; O 0.961 -1.179 3.311; H 0.096 -0.916 3.707; H 1.330 -1.874 3.877; O 0.643 0.181 -3.864; H -0.062 0.840 -3.717; H 1.377 0.683 -4.251; O -1.626 1.751 -2.811; H -1.994 0.928 -2.438; H -2.264 2.459 -2.557; O -3.854 -0.286 0.195; H -4.583 -0.437 -0.457; H -3.852 0.675 0.417; O -3.313 2.341 0.648; H -3.331 2.865 -0.189; H -3.727 2.899 1.324; O -0.974 -2.866 -1.917; H -1.231 -3.119 -2.818; H -1.214 -3.622 -1.357; O 2.940 5.161 -0.157; H 2.569 5.968 -0.551; H 3.527 5.483 0.546; O -2.632 -2.110 1.777; H -3.229 -1.535 1.238; H -3.025 -2.995 1.789; O 1.082 3.379 0.726; H 1.729 4.068 0.431; H 0.460 3.823 1.322; O -3.313 3.669 -1.774; H -4.190 3.785 -2.174; H -2.926 4.559 -1.755; O -1.624 -0.407 3.654; H -2.134 -1.111 3.189; H -2.188 -0.079 4.371; O -5.816 -0.687 -1.650; H -6.475 -1.353 -1.397; H -5.453 -1.010 -2.490"}, {"species": "[Ni(NH₃)(H₂O)₅]²⁺", "spin": "triplet", "spins_tried": ["triplet"], "ωB97M-V_⟨S²⟩": 2.003, "coordination_number": 6, "shape": "octahedral", "opposite_each_other": ["H₂O and H₂O", "H₂O and H₂O", "H₂O and NH₃"], "bonds_to_the_centre": [{"donor": "NH₃", "B3LYP-D4_lengths_Å": [2.062], "ωB97M-V_bond_orders": [0.25]}, {"donor": "H₂O", "B3LYP-D4_lengths_Å": [2.104, 2.104, 2.107, 2.109, 2.109], "ωB97M-V_bond_orders": [0.16, 0.16, 0.16, 0.15, 0.15]}], "ωB97M-V_charges_e": {"Ni": 1.39, "NH₃": 0.15, "H₂O, on average": 0.09}, "ωB97M-V_spin_on_the_centre": 1.77, "most_positive_proton": {"on": "O", "ωB97M-V_charge_e": 0.434, "B3LYP-D4_bond_length_Å": 0.971}, "ωB97M-V_levels_eV": {"highest filled": -10.551, "lowest empty": 0.406}, "ωB97M-V_dipole_D": 5.59, "ωB97M-V_SMD_solvation_energy_kJ_per_mol": -894.4, "B3LYP-D4_zero_point_energy_kJ_per_mol": 424.2, "symmetry_number": 4, "searched": {"relaxations by the learned potential": 264, "constitutions ranked by DFT": 8, "forms that DFT began to relax": 6}, "B3LYP-D4_harmonic_wavenumbers_cm⁻¹": "12 32 78 99 112 114 116 122 133 139 157 159 167 172 178 263 267 330 335 346 398 422 450 457 462 474 566 573 589 604 606 616 630 1216 1573 1580 1584 1585 1586 1589 1591 3451 3562 3562 3748 3749 3750 3750 3752 3822 3823 3823 3824 3827", "B3LYP-D4_atoms_Å": "Ni 0.000 0.000 0.000; N 1.086 -1.420 -1.027; H 1.279 -1.142 -1.993; H 1.992 -1.602 -0.586; H 0.597 -2.319 -1.071; O 1.747 0.891 0.763; O -0.106 -1.181 1.744; O -1.066 1.454 1.095; O -0.043 1.364 -1.606; O -1.826 -0.840 -0.621; H -1.838 -1.199 -1.523; H -1.656 1.085 1.773; H -0.411 0.995 -2.426; H 2.504 0.927 0.155; H 0.761 -1.356 2.146; H -2.568 -0.214 -0.586; H -1.622 2.040 0.557; H 0.834 1.703 -1.851; H 1.603 1.808 1.048; H -0.501 -2.056 1.600", "its_clusters_with_outer_waters": [{"hydrogen_bonds_given_to_the_outer_waters": 9, "hydrogen_bonds_taken_from_them": 3, "ωB97M-V_charge_on_them_e": 0.49, "B3LYP-D4_bonds_to_the_centre_Å": {"NH₃": [2.078], "H₂O": [2.074, 2.121, 2.13, 2.132, 2.135]}, "ωB97M-V_chemical_potential_less_that_with_no_outer_waters_kJ_per_mol": -9.6}], "the_first_cluster's_B3LYP-D4_atoms_Å": "Ni 0.000 0.000 0.000; N 0.938 -1.186 -1.425; H 1.704 -0.680 -1.876; H 1.336 -2.042 -1.035; H 0.295 -1.471 -2.166; O 1.813 0.858 0.527; O 0.295 -1.411 1.575; O -0.938 1.224 1.457; O -0.467 1.416 -1.524; O -1.864 -0.950 -0.398; H -2.213 -0.626 -1.261; H -1.812 0.824 1.682; H -1.007 0.971 -2.219; H 2.468 0.942 -0.210; H 1.077 -1.134 2.080; H -2.525 -0.719 0.305; H -1.151 2.106 1.081; H 0.295 1.862 -1.974; H 1.783 1.751 0.958; H 0.509 -2.326 1.229; O -1.448 -3.553 -1.106; H -2.211 -4.122 -0.926; H -1.691 -2.658 -0.759; O -1.776 -1.957 3.376; H -1.014 -1.805 2.771; H -1.974 -2.902 3.298; O 1.870 3.326 1.648; H 1.206 3.439 2.345; H 1.577 3.920 0.917; O -3.208 -0.242 1.808; H -2.889 -0.903 2.468; H -4.134 0.001 2.042; O 1.585 2.908 -2.496; H 1.427 3.668 -1.881; H 1.538 3.271 -3.393; O 3.553 1.273 -1.531; H 3.719 0.536 -2.139; H 2.929 1.871 -2.009; O -1.355 -2.631 -3.729; H -0.461 -2.749 -4.083; H -1.346 -3.066 -2.843; O 0.948 4.716 -0.548; H 0.978 5.681 -0.638; H -0.001 4.476 -0.410; O -2.140 -0.137 -2.991; H -1.843 -1.006 -3.370; H -2.913 0.140 -3.504; O 0.737 -3.820 0.522; H -0.059 -3.878 -0.062; H 0.659 -4.557 1.147; O -1.439 3.501 -0.101; H -2.336 3.824 -0.276; H -1.264 2.790 -0.765; O -5.792 0.444 2.472; H -6.439 0.253 1.774; H -5.899 1.393 2.648"}], "run_times": ["a search by a learned potential (OrbMol-v2, with a cheap continuum), with single points and forces by B3LYP-D4 in C-PCM water in PySCF, 3 runs (20 to 23 atoms): 171 to 317 s each on 8 vCPUs (AMD EPYC, Intel Xeon).", "relaxation of the likeliest forms by B3LYP-D4 in C-PCM water, in PySCF, 3 runs (20 to 23 atoms): 724 to 1,272 s each on 8 vCPUs (AMD EPYC, Intel Xeon).", "a search by a learned potential (OrbMol-v2, with a cheap continuum), with single points by B3LYP-D4 in C-PCM water in PySCF, 2 runs (3 to 20 atoms): 18 to 136 s each on 8 vCPUs (AMD EPYC).", "relaxation of the likeliest forms by B3LYP-D4 in C-PCM water, in PySCF (3 atoms): 17 s on 4 vCPUs (AMD EPYC).", "vibrations by B3LYP-D4 in C-PCM water, in PySCF, 2 runs (2 to 3 atoms): 5 to 7 s each on 4 vCPUs (AMD EPYC).", "def2-TZVPD single points in PySCF, in four functionals in SMD water, and in ωB97M-V also in C-PCM and a vacuum, 11 runs (2 to 20 atoms): 5 to 873 s each on 4 vCPUs (AMD EPYC, Intel Xeon).", "vibrations by B3LYP-D4 in C-PCM water, in PySCF, 4 runs (20 atoms): 303 to 441 s each on 16 vCPUs (AMD EPYC).", "a search of outer waters by a learned potential (OrbMol-v2, with a cheap continuum), 3 runs (56 atoms): 863 to 1,231 s each on 32 vCPUs (AMD EPYC).", "relaxation with outer waters by B3LYP-D4 in C-PCM water, in PySCF, 3 runs (56 atoms): 1,229 to 3,741 s each on 16 vCPUs (AMD EPYC, Intel Xeon).", "def2-TZVPD single points in PySCF, in three functionals in SMD water, 3 runs (56 atoms): 1,458 to 1,819 s each on 16 vCPUs (AMD EPYC).", "vibrations with outer waters by B3LYP-D4 in C-PCM water, in PySCF, 9 runs (56 atoms): 1,961 to 2,536 s each on 32 vCPUs (AMD EPYC, Intel Xeon).", "relaxation by B3LYP-D4 in C-PCM water, in PySCF (2 atoms): 17 s on 4 vCPUs (AMD EPYC)."]}